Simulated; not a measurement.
{"formula": "Pd3Pt2Cu3", "space_group": "Immm", "property": "relaxed structure and formation energy", "method": {"name": "r²SCAN", "program": "dft", "known_error": "On alloys and other crystals with few anions or none in our tests, it missed measured formation enthalpies by 0.05 eV per atom and volumes by 1.5% on average. Its competing phases and elements may have used any of our builds. Put on one zero, their energies agreed within 0.13 meV per atom in nine of ten, but about one magnetic run in fifty ended in another state."}, "notes": ["A learned potential took the relaxation's first steps, and DFT finished it. No distortion of lower symmetry was looked for, except any that an order of spins or orbitals brings, so the crystal may be unstable against one.", "The values with spin–orbit coupling rest on a further run, with no atom moved. All the others leave it out.", "The hull is built from a list of measured and predicted phases of these elements, in the same method. Most of those were relaxed by a learned potential and then loosely by DFT, which in a few left the potential's cell as it was.", "In our tests the cohesive energies of 22 transition metals missed by 0.4 eV per atom on average, and a compound carries its elements' errors in proportion.", "The states at the Fermi level are averaged over about 0.1 eV.", "A label such as Pd1 counts that element's sites, in the structure's order.", "The formation energy is relative to fcc Pd (ferromagnetic in r²SCAN, unlike the real metal; the moments lower that metal by about 10 meV per Pd atom), fcc Pt and fcc Cu.", "Our list of phases has no other structure of this formula, so none was compared."], "structure": {"cell": {"a": 3.683, "b": 3.884, "c": 15.488}, "sites": [["Pd", "2a", 0, 0, 0], ["Pd", "4j", 0.5, 0, 0.3797], ["Pt", "4i", 0, 0, 0.2461], ["Cu", "2c", 0.5, 0.5, 0], ["Cu", "4j", 0.5, 0, 0.1224]], "relaxed_in": "r²SCAN", "before_relaxation": {"source": "a calculated one from the Alexandria database", "space_group": "Immm", "cell": {"a": 3.725, "b": 3.932, "c": 15.65}, "sites": [["Pd", "2a", 0, 0, 0], ["Pd", "4j", 0.5, 0, 0.3793], ["Pt", "4i", 0, 0, 0.2463], ["Cu", "2c", 0.5, 0.5, 0], ["Cu", "4j", 0.5, 0, 0.1227]]}}, "values": {"formation_energy_eV_per_atom": -0.102, "energy_above_hull_meV_per_atom": 26, "cohesive_energy_eV_per_atom": 4.52, "band_gap_eV": 0.0, "states_at_fermi_level_per_eV_per_atom": 0.7, "unenhanced_sommerfeld_coefficient_mJ_per_K2_per_mol_of_atoms": 1.65, "density_g_per_cm3": 13.49, "volume_Å3_per_atom": 13.85, "magnetic_order": "none", "formation_energy_with_spin_orbit_eV_per_atom": -0.1, "band_gap_with_spin_orbit_eV": 0.0, "states_at_fermi_level_with_spin_orbit_per_eV_per_atom": 0.65, "dimensions_of_bonding": 3, "is_polar": false, "nearest_neighbours_Å": {"Pd–Cu": 2.62, "Pt–Cu": 2.66}, "neighbours": {"Pd1": "8 Cu (4 at 2.64 and 4 at 2.68 Å) and 4 Pd at 2.69 Å [cuboctahedron]", "Pd2": "6 Cu (2 at 2.62 and 4 at 2.68 Å), 2 Pd at 2.69 Å and 4 Pt (2 at 2.75 and 2 at 2.77 Å) [cuboctahedron]", "Pt": "4 Cu (2 at 2.66 and 2 at 2.81 Å), 4 Pt at 2.68 Å and 4 Pd (2 at 2.75 and 2 at 2.77 Å) [cuboctahedron]", "Cu1": "8 Pd (4 at 2.62 and 4 at 2.68 Å) and 4 Cu at 2.71 Å [cuboctahedron]", "Cu2": "6 Pd (2 at 2.64 and 4 at 2.68 Å), 4 Pt (2 at 2.66 and 2 at 2.81 Å) and 2 Cu at 2.71 Å [cuboctahedron]"}, "lowest_mixture_of_other_formulas": [{"formula": "Pd2PtCu", "space_group": "Cmmm", "share_of_atoms": 0.5, "formation_energy_eV_per_atom": -0.102, "structure_is_from": "Alexandria"}, {"formula": "PdCu", "space_group": "Pm-3m", "share_of_atoms": 0.25, "formation_energy_eV_per_atom": -0.124, "structure_is_from": "the Materials Project"}, {"formula": "PtCu", "space_group": "R-3m", "share_of_atoms": 0.25, "formation_energy_eV_per_atom": -0.184, "structure_is_from": "the Materials Project"}], "energy_above_that_mixture_meV_per_atom": 26}, "notes_on_the_results": {"notes": ["No lower state came from starting with parallel or opposed spins."]}, "run_times": {"relaxation_and_ground_state": ["The learned potential PET-MAD, first guess at the structure, which DFT may not use (8 atoms): 10 s on 4 vCPUs (AMD EPYC).", "r²SCAN single point, 10 runs (8 atoms): from 11 s (320 k-points, light settings) to 24 s (800 k-points) on 4 vCPUs (AMD EPYC), summing to 2.4 min.", "r²SCAN single point, 4 runs (16 atoms, spin-polarised, light settings): from 15 s (160 k-points) to 24 s (200 k-points) on 16 vCPUs (AMD EPYC), summing to 77 s.", "r²SCAN relaxation, 2 runs (8 atoms): 9 s (384 k-points, 6 steps) and 15 s (800 k-points, 4 steps) on 16 vCPUs (AMD EPYC).", "r²SCAN single point with band energies (8 atoms, 384 k-points, bands at 296 k-points): 13 s on 16 vCPUs (AMD EPYC).", "r²SCAN single point with density of states (8 atoms, 243 k-points, 1,944-point k-mesh for the density of states): 12 s on 16 vCPUs (AMD EPYC).", "r²SCAN+SOC single point with density of states (8 atoms, 243 k-points, 1,944-point k-mesh for the density of states): 31 s on 16 vCPUs (AMD EPYC).", "Together these used 52 vCPU-minutes."]}}